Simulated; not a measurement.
{"formula": "Ti5Si3", "space_group": "P6_3/mcm", "property": "relaxed structure and ground state", "method": {"name": "r²SCAN0", "program": "dft", "in_general": "The crystal is relaxed with density functional theory in a plane-wave PAW code, using r²SCAN0, a hybrid of r²SCAN with a quarter of exact exchange, with spin. DFT starts from a learned potential's guess (PET-MAD or PET-OMat) where that lies near the starting structure, and from the starting structure too where the guess goes far. A few collinear magnetic orders are tried wherever a moment survives, and the relaxation keeps the starting symmetry unless such an order lowers it. All this is at 0 K, for perfectly ordered crystals, without zero-point energy, spin–orbit coupling, a Hubbard U or long-range dispersion forces. Here r²SCAN relaxes each crystal first and searches its magnetic orders. r²SCAN0 then relaxes it again on a coarser k-mesh, and its energy is corrected to the usual mesh by the change that r²SCAN shows between the two. In HSE06, where we tested it, that leaves an error of about 2 meV per atom in an insulator, and up to 20 in a metal. Where both functionals give a crystal no moments and a gap of over 0.15 eV, and r²SCAN shows that the coarser mesh displaces its structure, that is corrected in the same way."}, "notes": ["r²SCAN0 began from r²SCAN's result, and ran on a coarser k-mesh. Its energy is corrected to the usual mesh by the change that r²SCAN shows between the two, which in a metal leaves it uncertain by 5 to 20 meV per atom."], "caution": "Some of these results are doubtful; see the notes after them.", "structure": {"cell": {"a": 7.397, "c": 5.101}, "sites": [["Ti", "4d", "1/3", "2/3", 0], ["Ti", "6g", 0.2504, 0, 0.25], ["Si", "6g", 0.6087, 0, 0.25]], "relaxed_in": "r²SCAN0", "starting_structure": "a measured one from the Crystallography Open Database", "before_relaxation": {"space_group": "P6_3/mcm", "cell": {"a": 7.465, "c": 5.162}, "sites": [["Ti", "4d", "1/3", "2/3", 0], ["Ti", "6g", 0.23, 0, 0.25], ["Si", "6g", 0.6, 0, 0.25]]}}, "values": {"volume_Å3_per_atom": 15.1, "density_g_per_cm3": 4.45, "formation_energy_eV_per_atom": -0.825, "band_gap_eV": 0.0, "magnetic_order": "ferromagnetic", "net_spin_moment_μB_per_formula_unit": 0.88, "largest_atomic_spin_moment_μB": 0.51}, "measured": ["Measured at an unlisted temperature: a = 7.465 Å and c = 5.162 Å (Journal of Metals 3, 772, 1951; COD 1541130). The relaxed volume is 3.0% smaller. In the measured cell, the relaxed fractional coordinates put every atom within 0.16 Å of its measured place."], "notes_on_the_results": {"notes": ["Relaxed Ti₅Si₃: space group P6_3/mcm, 16 atoms in the primitive cell, 15.10 Å³ per atom, 4.45 g/cm³", "Neighbours: Ti1 has 8 Ti (2 at 2.55 and 6 at 3.10 Å) and 6 Si at 2.61 Å. Ti2 has 5 Si (2 at 2.54, 1 at 2.65 and 2 at 2.75 Å) and 10 Ti (4 at 3.10, 4 at 3.15 and 2 at 3.21 Å). Si has 9 Ti at 2.54 to 2.75 Å. The shortest Si–Si distance is 3.01 Å.", "Formation energy: −0.825 eV per atom, from ω-Ti (space group P6/mmm, ferrimagnetic in the lowest state that our search found in r²SCAN0, unlike the real metal; r²SCAN0 puts this form 99 meV per atom lower than hcp Ti) and Si (space group Fd-3m).", "Magnetism: ferromagnetic, with a net moment of 0.88 μB per formula unit (μ₀M = 0.085 T). The moments within atomic spheres, whose radii are about 0.4 of each atom's shortest bond and so grow with it, are Ti1 0.51, Ti2 −0.11 μB. r²SCAN gives smaller moments or none. These came from a start with parallel high spins in r²SCAN0, which ended 9 meV per atom below its run from r²SCAN's state, before any atom moved. Opposed spins of that size weren't tried, so they may lie lower.", "The d or f electrons can settle in several states. Started with a U on them, they end 9 meV per atom lower than from the usual start, before r²SCAN0 moves any atom, and that state is given. The U itself isn't in the result. In a metal so small a difference may come from the coarse k-mesh, so the other state may be the lower. In a magnetic alloy or element, r²SCAN0 has several states of the d orbitals, and one of lower symmetry may lie below this one. In our tests in HSE06 one did in four of eight such metals, by 0.04 to 0.21 eV per atom.", "r²SCAN had relaxed the crystal to 15.33 Å³ per atom.", "Band gap (r²SCAN0): none, so it is a metal."], "on_the_method": {"caveats": ["The U itself isn't in the result. In a metal so small a difference may come from the coarse k-mesh, so the other state may be the lower. In a magnetic alloy or element, r²SCAN0 has several states of the d orbitals, and one of lower symmetry may lie below this one. In our tests in HSE06 one did in four of eight such metals, by 0.04 to 0.21 eV per atom."]}}, "run_times": {"this_calculation": ["r²SCAN single point, 14 runs (16 atoms): from 6 s (175 k-points, light settings) to 49 s (175 k-points, spin-polarised, light settings) on 4 vCPUs, summing to 3.6 min.", "r²SCAN single point, 5 runs (spin-polarised): from 6 s (16 atoms, 175 k-points, light settings) to 2.1 min (32 atoms, 126 k-points, light settings) on 16 vCPUs, summing to 3.5 min.", "r²SCAN relaxation, 2 runs (16 atoms): 7 s (200 k-points, 6 steps) and 13 s (490 k-points, 4 steps) on 16 vCPUs (AMD EPYC).", "r²SCAN0 single point, 3 runs (16 atoms, 80 k-points): from 1.9 min to 13 min (spin-polarised) on 16 vCPUs, summing to 20 min.", "r²SCAN0 relaxation, 2 runs (16 atoms, 80 k-points): 3.6 min (4 steps) and 12 min (spin-polarised, 5 steps) on 16 vCPUs (AMD EPYC).", "Together these used 11 vCPU-hours."]}}